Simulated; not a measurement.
{"formula": "Fe3TiSn2(PO4)6", "space_group": "R3", "property": "Bader charges", "method": {"name": "r²SCAN+U (U = 2.5 eV on Fe and 1.4 eV on Ti), with Bader's analysis of the density", "program": "our DFT code", "known_error": "In our tests on over 100 crystals, our DFT code's and VASP's mean charges of an element differed by 0.01 e in the median, and by about 0.3 e at most, in perchlorates, where our DFT code's match a calculation with all the electrons."}, "notes": ["Sites are numbered by element in the order of the structure's list, and are given only where an element's atoms differ by 0.05 e or more.", "A Bader charge is not an oxidation state: in a salt it's usually smaller, and in an alloy it also counts how the atoms share the space.", "Our own script averages the atoms' charges, and gives any maximum of the density on a bond between two like atoms of a non-metal or metalloid to those atoms.", "The values leave out spin–orbit coupling.", "The remaining notes are on the crystal's structure and ground state.", "In our tests on oxides, the gap in r²SCAN with a U missed measured ones by 0.5 eV on average, and was about as often too wide as too narrow.", "r²SCAN+U can choose the wrong magnetic order, or give one to a crystal that really has none."], "structure": {"cell": {"a": 8.529, "c": 22.103}, "sites": [["Fe", "3a", 0, 0, 0], ["Fe", "3a", 0, 0, 0.197], ["Fe", "3a", 0, 0, 0.4968], ["Ti", "3a", 0, 0, 0.7015], ["Sn", "3a", 0, 0, 0.3489], ["Sn", "3a", 0, 0, 0.8607], ["P", "9b", 0.0449, 0.3756, 0.2642], ["P", "9b", 0.04, 0.662, 0.7617], ["O", "9b", -0.0006, 0.1989, 0.5385], ["O", "9b", 0.0524, 0.8351, 0.0404], ["O", "9b", 0.045, 0.8433, 0.7535], ["O", "9b", 0.0052, 0.1769, 0.2659], ["O", "9b", 0.1371, 0.6733, 0.8208], ["O", "9b", 0.1613, 0.4672, 0.3195], ["O", "9b", 0.1789, 0.4699, 0.6013], ["O", "9b", 0.1561, 0.6597, 0.0965]], "relaxed_in": "r²SCAN+U (U = 2.5 eV on Fe and 1.4 eV on Ti)", "starting_structure": "a calculated one from the Materials Project"}, "values": {"mean_charges_e": {"Fe": 2.06, "Ti": 2.52, "Sn": 1.79, "P": 3.9, "O": -1.49}, "charges_of_unlike_sites_e": {"Sn1": 2.02, "Sn2": 1.57}, "mean_basin_volumes_Å3": {"Fe": 7.6, "Ti": 6.6, "Sn": 20.1, "P": 2.8, "O": 15.5}}, "ground_state": {"method": "r²SCAN+U", "program": "our DFT code", "energy_above_hull_meV_per_atom": 79, "magnetic_order": "antiferromagnetic"}, "run_times": {"this_property": ["Our DFT code, r²SCAN+U single point with Bader charges (72 atoms, 49 k-points, spin-polarised): 2.3 min on 16 vCPUs (AMD EPYC)."]}}